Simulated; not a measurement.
{"formula": "MgFeGe2O6", "space_group": "C2/c", "property": "phonon spectrum", "method": {"name": "harmonic phonons by finite displacements in r²SCAN+U", "program": "The DFT code for the forces and phonopy 4.13 for the interpolation, with our own scripts for the force constants and sums", "known_error": "In our tests of r²SCAN on magnetic insulators, mostly with a U, the highest optical frequency at Γ, without any longitudinal shift, was typically 1% from the measured one and at worst 35% (17 crystals), and the entropy, which lacks the spins' part, up to 22% too low (4)."}, "notes": ["The force constants are from frozen waves at 6 distinct wavevectors, on a superlattice that is at least 10 Å across.", "The LO–TO splitting is from Born charges and ε∞ found by perturbation theory with PBEsol+U, on the crystal as relaxed in PBEsol+U, with a U of 3.5 eV on Fe, so the longitudinal modes and the highest frequency are less sure than the rest.", "The optical frequencies at Γ are without the shift of the longitudinal modes.", "The sums over the modes are given whether or not the crystal survives to each temperature, and leave out anharmonicity, thermal expansion and the spins' part.", "An instability between the calculated wavevectors could be missed, as could a weak one to a uniform strain.", "The Debye temperature is that of a Debye spectrum with the same mean frequency, and can lie far from the usual one, which rests on the sound waves.", "The dispersion's lines are in the reciprocal axes of the conventional cell, and run from Γ up to the wave that doubles the primitive cell. A point with * is interpolated, which is least sure for the lowest branches, and can make a real mode imaginary. At ζ = 0 the longitudinal modes have their shift for that direction.", "Wavevectors q are in the reciprocal axes of the conventional cell.", "The remaining notes are on the crystal's structure and ground state.", "In our tests on oxides, the gap in r²SCAN with a U missed measured ones by 0.5 eV on average, and was about as often too wide as too narrow.", "r²SCAN+U can choose the wrong magnetic order, or give one to a crystal that really has none."], "structure": {"cell": {"a": 9.671, "b": 9.041, "c": 5.174, "beta": 99.8}, "sites": [["Mg", "4e", 0, 0.2294, 0.25], ["Fe", "4e", 0, 0.5913, 0.25], ["Ge", "8f", 0.198, 0.0941, 0.7886], ["O", "8f", 0.1147, 0.2391, 0.6151], ["O", "8f", 0.1194, 0.405, 0.141], ["O", "8f", 0.1395, 0.0696, 0.0997]], "relaxed_in": "r²SCAN+U (U = 2.5 eV on Fe)", "starting_structure": "a calculated one from the Materials Project"}, "values": {"has_imaginary_modes": false, "highest_frequency_cm-1": 889, "optical_frequencies_at_gamma_cm-1": [110, 120, 150, 152, 153, 167, 173, 181, 190, 202, 205, 208, 239, 244, 255, 259, 261, 278, 282, 283, 283, 296, 298, 301, 312, 314, 326, 332, 354, 363, 380, 382, 390, 395, 405, 413, 444, 452, 453, 458, 462, 538, 566, 581, 593, 683, 683, 700, 717, 742, 766, 776, 786, 821, 830, 834, 840], "highest_longitudinal_frequency_at_gamma_cm-1": 878, "frequencies_at_zone_boundary_cm-1": {"q = (1/2, 1/2, 0)": [78, 81, 91, 95, 131, 142, 152, 156, 176, 179, 180, 194, 195, 208, 215, 225, 234, 249, 250, 253, 265, 280, 284, 296, 298, 302, 310, 311, 326, 331, 337, 353, 366, 380, 393, 393, 402, 414, 432, 433, 454, 461, 462, 467, 548, 568, 578, 603, 682, 684, 710, 717, 765, 775, 782, 788, 814, 827, 839, 882], "q = (1, 0, 0)": [90, 104, 109, 110, 111, 129, 137, 160, 174, 178, 185, 190, 198, 201, 214, 215, 218, 249, 251, 260, 270, 277, 278, 281, 292, 306, 316, 317, 338, 338, 343, 353, 367, 377, 386, 396, 407, 413, 415, 429, 447, 451, 472, 484, 535, 570, 571, 608, 681, 683, 710, 745, 746, 753, 780, 809, 814, 823, 823, 889], "q = (0, 0, 1/2)": [103, 103, 117, 117, 135, 135, 157, 157, 181, 181, 188, 188, 192, 192, 228, 228, 233, 233, 245, 245, 256, 256, 274, 274, 296, 296, 313, 313, 326, 326, 348, 348, 372, 372, 387, 387, 412, 412, 430, 430, 452, 452, 497, 497, 571, 571, 586, 586, 693, 693, 723, 723, 761, 761, 790, 790, 827, 827, 838, 838], "q = (1/2, 1/2, 1/2)": [114, 117, 124, 139, 141, 145, 148, 160, 167, 174, 181, 185, 195, 210, 212, 220, 227, 236, 240, 249, 258, 268, 275, 280, 296, 302, 309, 319, 334, 338, 347, 356, 359, 362, 379, 392, 399, 404, 412, 446, 448, 454, 483, 509, 564, 571, 588, 594, 695, 702, 712, 717, 765, 768, 782, 784, 820, 831, 839, 844], "q = (1, 0, 1/2)": [120, 120, 134, 134, 145, 145, 160, 160, 164, 164, 167, 167, 206, 206, 219, 219, 222, 222, 248, 248, 262, 262, 291, 291, 307, 307, 323, 323, 332, 332, 343, 343, 353, 353, 377, 377, 400, 400, 433, 433, 444, 444, 499, 499, 565, 565, 595, 595, 698, 698, 717, 717, 751, 751, 793, 793, 823, 823, 844, 844]}, "dispersion_cm-1": {"(ζ, 0, 0)": {"ζ = 0": [0, 0, 0, 110, 120, 150, 153, 153, 167, 175, 181, 190, 202, 205, 211, 244, 255, 259, 261, 262, 278, 282, 283, 286, 298, 301, 312, 312, 326, 331, 332, 363, 367, 380, 390, 393, 395, 405, 413, 444, 452, 457, 458, 462, 556, 566, 581, 593, 683, 683, 700, 717, 766, 776, 786, 800, 821, 834, 840, 864], "ζ = 1/2*": [59, 63, 105, 117, 123, 138, 150, 150, 159, 168, 183, 183, 207, 212, 221, 223, 235, 246, 253, 266, 278, 282, 285, 288, 292, 293, 311, 325, 329, 336, 347, 351, 366, 376, 381, 401, 403, 414, 416, 428, 448, 455, 468, 469, 552, 567, 574, 603, 682, 684, 710, 716, 765, 771, 777, 804, 819, 825, 832, 880], "ζ = 1": [90, 104, 109, 110, 111, 129, 137, 160, 174, 178, 185, 190, 198, 201, 214, 215, 218, 249, 251, 260, 270, 277, 278, 281, 292, 306, 316, 317, 338, 338, 343, 353, 367, 377, 386, 396, 407, 413, 415, 429, 447, 451, 472, 484, 535, 570, 571, 608, 681, 683, 710, 745, 746, 753, 780, 809, 814, 823, 823, 889]}, "(0, ζ, 0)": {"ζ = 0": [0, 0, 0, 110, 120, 150, 152, 153, 167, 173, 182, 190, 202, 205, 208, 239, 255, 255, 259, 261, 279, 282, 283, 283, 296, 298, 302, 312, 314, 326, 332, 354, 363, 382, 390, 395, 405, 412, 444, 446, 453, 458, 462, 488, 538, 566, 581, 604, 683, 683, 700, 742, 745, 766, 779, 786, 821, 830, 834, 878], "ζ = 1/2*": [54, 72, 106, 115, 116, 129, 147, 150, 170, 185, 192, 192, 194, 204, 215, 230, 242, 242, 251, 253, 263, 282, 286, 289, 294, 306, 312, 316, 324, 327, 342, 343, 367, 378, 386, 400, 401, 413, 436, 440, 452, 455, 465, 485, 536, 571, 577, 606, 682, 684, 704, 743, 746, 762, 778, 797, 813, 830, 831, 886], "ζ = 1": [90, 104, 109, 110, 111, 129, 137, 160, 174, 178, 185, 190, 198, 201, 214, 215, 218, 249, 251, 260, 270, 277, 278, 281, 292, 306, 316, 317, 338, 338, 343, 353, 367, 377, 386, 396, 407, 413, 415, 429, 447, 451, 472, 484, 535, 570, 571, 608, 681, 683, 710, 745, 746, 753, 780, 809, 814, 823, 823, 889]}, "(0, 0, ζ)": {"ζ = 0": [0, 0, 0, 110, 120, 150, 152, 153, 167, 173, 181, 190, 202, 205, 211, 241, 244, 255, 259, 261, 278, 282, 283, 283, 297, 298, 301, 312, 318, 326, 332, 357, 363, 380, 390, 395, 405, 413, 419, 444, 452, 458, 462, 492, 563, 566, 581, 593, 683, 700, 717, 723, 765, 766, 776, 786, 821, 834, 840, 853], "ζ = 1/4*": [60, 60, 114, 115, 131, 143, 144, 157, 166, 177, 178, 184, 194, 212, 214, 223, 235, 249, 250, 251, 262, 266, 283, 290, 295, 303, 307, 310, 328, 340, 343, 352, 367, 368, 390, 391, 399, 411, 420, 441, 453, 454, 478, 503, 558, 576, 581, 592, 687, 697, 720, 723, 763, 764, 782, 788, 824, 831, 836, 849], "ζ = 1/2": [103, 103, 117, 117, 135, 135, 157, 157, 181, 181, 188, 188, 192, 192, 228, 228, 233, 233, 245, 245, 256, 256, 274, 274, 296, 296, 313, 313, 326, 326, 348, 348, 372, 372, 387, 387, 412, 412, 430, 430, 452, 452, 497, 497, 571, 571, 586, 586, 693, 693, 723, 723, 761, 761, 790, 790, 827, 827, 838, 838]}}, "density_of_states": {"bin_width_cm-1": 50, "percent_of_modes": [0, 2, 8, 11, 10, 11, 10, 8, 8, 5, 1, 5, 1, 3, 4, 6, 6, 1]}, "mean_frequency_cm-1": 397, "mean_frequency_by_element_cm-1": {"Mg": 308, "Fe": 212, "Ge": 296, "O": 476}, "debye_temperature_of_the_mean_frequency_K": 762, "widest_gap_cm-1": 72, "branch_groups": [{"branches": 44, "range_cm-1": [0, 514], "kinetic_energy_percent": {"O": 50, "Ge": 23, "Fe": 14, "Mg": 13}}, {"branches": 4, "range_cm-1": [535, 609], "kinetic_energy_percent": {"O": 83, "Ge": 16}}, {"branches": 12, "range_cm-1": [681, 889], "kinetic_energy_percent": {"O": 88, "Ge": 11}}], "zero_point_energy_meV_per_atom": 73.8, "vibrational_free_energy_meV_per_atom": {"50 K": 74, "100 K": 73, "200 K": 65, "298 K": 51, "600 K": -27, "1000 K": -185}, "vibrational_entropy_J_per_K_mol_atoms": {"50 K": 0.7, "100 K": 3.5, "200 K": 10.6, "298 K": 17.1, "600 K": 31.7, "1000 K": 43.7}, "isochoric_heat_capacity_J_per_K_mol_atoms": {"50 K": 1.9, "100 K": 6.7, "200 K": 14.1, "298 K": 18.2, "600 K": 22.7, "1000 K": 24.1}, "isochoric_specific_heat_at_298_K_J_per_g_K": 0.566, "mean_on_site_force_constant_N_per_m": {"Mg": 153, "Fe": 173, "Ge": 567, "O": 260}, "rms_displacement_along_one_axis_at_298_K_Å": {"Mg": 0.077, "Fe": 0.072, "Ge": 0.063, "O": 0.079}, "rms_displacement_along_one_axis_at_0_K_Å": {"Mg": 0.051, "Fe": 0.041, "Ge": 0.035, "O": 0.054}, "rms_displacement_by_axis_at_298_K_Å": {"Mg": {"a": 0.082, "b": 0.078, "c": 0.072}, "Fe": {"a": 0.077, "b": 0.07, "c": 0.07}, "Ge": {"a": 0.062, "b": 0.067, "c": 0.062}, "O": {"a": 0.08, "b": 0.081, "c": 0.076}}}, "ground_state": {"method": "r²SCAN+U", "program": "dft", "energy_above_hull_meV_per_atom": 9, "magnetic_order": "antiferromagnetic"}, "notes_on_the_results": {"notes": ["The zone's boundary is listed only where a wave doubles the cell. The softest mode there has 48% of its kinetic energy on Ge, 24% on Fe and 22% on O.", "The forces are those of its calculated antiferromagnetic order at 0 K."]}, "run_times": {"this_property": ["r²SCAN+U single point, 8 runs (40 atoms, 64 k-points, spin-polarised): 83 s to 10 min each on 4 vCPUs, summing to 28 min.", "r²SCAN+U single point, 4 runs (80 atoms, 32 k-points, spin-polarised): 6 s each on one H100 GPU, summing to 26 s.", "r²SCAN+U single point, 127 runs (spin-polarised): from 49 s (40 atoms, 64 k-points) to 3.5 min (80 atoms, 32 k-points) on 16 vCPUs (AMD EPYC), summing to 3.8 h.", "PBEsol+U single point, 3 runs (40 atoms, spin-polarised): from 21 s (24 k-points) to 55 s (84 k-points) on 4 vCPUs, summing to 97 s.", "PBEsol+U search for the lowest filling of the orbitals (40 atoms, 6 k-points, spin-polarised, light settings): 1.8 min on 4 vCPUs (Intel Xeon).", "PBEsol+U relaxation (40 atoms, 24 k-points, spin-polarised, 6 steps): 8 s on one H100 GPU.", "PBEsol+U single point with band energies (40 atoms, 84 k-points, bands at 46 k-points, spin-polarised): 4 s on one H100 GPU.", "PBEsol+U single point with band energies (40 atoms, 84 k-points, bands at 11 k-points, spin-polarised): 82 s on 4 vCPUs (Intel Xeon 6975P-C).", "PBEsol+U DFPT permittivity and Born charges with their ground state (40 atoms, 54 k-points, 96-point k-mesh for the field's response in a reduced basis, spin-polarised): 12 min on 32 vCPUs (AMD EPYC).", "phonopy, phonon spectrum and thermal properties from given force constants (20 atoms): 6 s on 4 vCPUs (AMD EPYC).", "phonopy, phonon density of states from given force constants (20 atoms): 3 s on 4 vCPUs (AMD EPYC).", "phonopy, phonon dispersion from given force constants (20 atoms): 2 s on 4 vCPUs (AMD EPYC).", "Together these used 70 vCPU-hours and 37 s of an H100."]}}